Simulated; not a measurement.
{"formula": "SrMgAmRuO6", "space_group": "Pc", "property": "effective masses", "method": {"name": "r²SCAN without spin–orbit coupling or phonons, as the bare bands' conductivity masses, averaged over each edge's carriers at 300 K", "program": "The DFT code and BoltzTraP2 26.3.1"}, "notes": ["A carrier's mass is the harmonic mean over directions.", "The distance to the next band is the least at one k-point, among the states within 0.1 eV of the edge.", "A density-of-states mass is that of one band with both spins which would hold as many carriers.", "The moments are held in their order, which a real crystal may have lost at 300 K. Another order, even of nearly the same energy, can halve or double a heavy mass.", "In reality an actinide's 5f bands are much changed by spin–orbit coupling and by correlation, which are left out, so the figures for any edge that is made of them are only a rough guide.", "Coordinates of k are in the reciprocal axes of the conventional cell.", "The remaining notes are on the crystal's structure and ground state.", "Nearly all the compounds of Am from which the hull is built are copies of like elements' compounds, so a missing competing phase is likelier than usual.", "A partly filled 5f shell has several states in r²SCAN, and a calculation can end in one that is up to 0.1 eV per atom above the lowest, with another gap and another ranking of the magnetic orders. In our tests against measurement, r²SCAN bound trivalent americium too weakly, by about 0.8 eV for each Am atom, and tetravalent by 0.4. So it can make americium divalent where it really isn't.", "The ground state's moments on americium are the spins alone, without the orbital moments that spin–orbit coupling brings. In trivalent americium, the usual kind, the orbital moment cancels the spin, so americium may really have no moment.", "r²SCAN puts the filled 5f levels of americium too high and the empty ones too low, so the real gap may be much wider than r²SCAN's, as it was by 1.5 to 2 eV in our tests of three dioxides.", "The ground state's two gaps alone don't show whether spin–orbit coupling has inverted the bands.", "With spin–orbit coupling a gap in r²SCAN is usually too narrow, unless the bands are inverted, so it needn't be nearer the real one than the gap without.", "The magnetic orders were compared without spin–orbit coupling, which is strong on Ru, and can change which is lowest.", "r²SCAN can choose the wrong magnetic order, or give one to a crystal that really has none."], "caution": "Some of these results are doubtful; see the notes after them.", "structure": {"cell": {"a": 5.487, "b": 5.578, "c": 9.589, "beta": 125.08}, "sites": [["Sr", "2a", 0, 0.2168, 0], ["Mg", "2a", 0.2552, 0.2442, 0.7495], ["Am", "2a", 0.503, 0.2974, 0.4972], ["Ru", "2a", 0.757, 0.248, 0.2505], ["O", "2a", 0.0844, 0.2333, 0.4956], ["O", "2a", 0.4594, 0.2733, 0.0061], ["O", "2a", 0.4999, 0.0616, 0.2918], ["O", "2a", 0.5833, 0.4669, 0.7785], ["O", "2a", 0.8976, 0.0508, 0.7082], ["O", "2a", 1.0235, 0.449, 0.2279]], "relaxed_in": "r²SCAN", "starting_structure": "a guess, made by putting other elements into another crystal's structure, with its cell estimated from like compounds, by learned potentials and a fit to DFT's volumes"}, "values": {"electron_mass_mₑ": 5.1, "electron_masses_by_direction_mₑ": {"at 2° from c": 3.5, "along b": 5.5, "at 2° from the normal to the bc plane": 8.1}, "electron_density_of_states_mass_mₑ": 6.0, "effective_density_of_conduction_states_at_300_K_per_cm3": 3.6e+20, "conduction_bottom_at": "zone-boundary point k = (0.5, 0.5, −1)", "distance_to_the_next_conduction_band_of_its_spin_eV": 0.0, "distance_to_the_conduction_bottom_of_the_other_spin_eV": 2.28, "hole_mass_mₑ": 3.4, "hole_masses_by_direction_mₑ": {"at 12° from c": 2.6, "along b": 4.0, "at 12° from the normal to the bc plane": 4.2}, "hole_density_of_states_mass_mₑ": 2.2, "effective_density_of_valence_states_at_300_K_per_cm3": 8.2e+19, "valence_top_at": "Γ", "distance_to_the_next_valence_band_of_its_spin_eV": 0.17, "distance_to_the_valence_top_of_the_other_spin_eV": 0.69}, "ground_state": {"method": "r²SCAN", "program": "dft", "energy_above_hull_meV_per_atom": 20, "magnetic_order": "ferrimagnetic", "kind_of_order_is_decided_in_this_method": false}, "notes_on_the_results": {"notes": ["Spin–orbit coupling, which is left out, takes much of r²SCAN's gap, so the real masses may be far from these, and even several times lighter.", "HSE06 puts the conduction bottom at Γ, so the electrons' masses may differ from these.", "The gap of these bands, 0.26 eV, is well under HSE06's, 1.58, but HSE06 can overstate the gaps of such compounds, so either may be the nearer.", "The real crystal may be a metal, without these band edges.", "The remaining notes are on the crystal's structure and ground state.", "The magnetic order is undecided, since the lowest states are too close to rank with confidence.", "The gap depends on the order: in r²SCAN and on the same k-points, another state, with opposed spins and no net moment, has a gap that is 0.25 eV wider."], "on_the_method": {"known_error": "We have no test on magnets or on bands as narrow as its electrons' and holes', whose masses depend strongly on the functional, and whose real carriers often hop as small polarons."}}, "run_times": {"this_property": ["r²SCAN single point with band energies, 5 runs (20 atoms, 160 k-points, spin-polarised): from 2.1 min (bands at 67 k-points) to 7.3 min (bands at 295 k-points) on 16 vCPUs (Intel Xeon), summing to 24 min.", "BoltzTraP2, band interpolation and Boltzmann transport (20 atoms, 11 bands, 585 irreducible k-points): 9 s on 4 vCPUs (Intel Xeon).", "Together these used 6.4 vCPU-hours."]}}